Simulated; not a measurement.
{"formula": "LuRh2", "space_group": "Fd-3m", "property": "relaxed structure and ground state", "method": {"name": "PBE", "program": "dft", "in_general": "The crystal is relaxed with density functional theory in a plane-wave PAW code, using PBE, a GGA functional, with spin. DFT starts from a learned potential's guess (PET-MAD or PET-OMat) where that lies near the starting structure, and from the starting structure too where the guess goes far. A few collinear magnetic orders are tried wherever a moment survives, and the relaxation keeps the starting symmetry unless such an order lowers it. All this is at 0 K, for perfectly ordered crystals, without zero-point energy, spin–orbit coupling, a Hubbard U or long-range dispersion forces."}, "structure": {"origin_choice": 2, "cell": {"a": 7.474}, "sites": [["Lu", "8a", 0.125, 0.125, 0.125], ["Rh", "16d", 0.5, 0.5, 0.5]], "relaxed_in": "PBE", "starting_structure": "a measured one from the Crystallography Open Database", "before_relaxation": {"space_group": "Fd-3m", "origin_choice": 2, "cell": {"a": 7.416}, "sites": [["Lu", "8a", 0.125, 0.125, 0.125], ["Rh", "16d", 0.5, 0.5, 0.5]]}}, "values": {"volume_Å3_per_atom": 17.4, "density_g_per_cm3": 12.11, "formation_energy_eV_per_atom": -0.731, "band_gap_eV": 0.0, "magnetic_order": "none"}, "measured": ["Measured at an unlisted temperature: a = 7.416 Å (Transactions of the Metallurgical Society of AIME 236, 1509, 1966; COD 1537888). The relaxed volume is 2.4% larger."], "notes_on_the_results": {"notes": ["Relaxed LuRh₂: space group Fd-3m, 6 atoms in the primitive cell, 17.40 Å³ per atom, 12.11 g/cm³", "Neighbours: Lu has 12 Rh at 3.10 Å and 4 Lu at 3.24 Å. Rh has 6 Rh at 2.64 Å and 6 Lu at 3.10 Å [icosahedron].", "Formation energy: −0.731 eV per atom, from hcp Lu (space group P6_3/mmc) and fcc Rh (space group Fm-3m).", "Magnetism: no moments. No lower state came from starting with parallel spins.", "Band gap (PBE): none, so it is a metal. The density of states at the Fermi level, averaged over about 0.1 eV, is 0.56 per eV per atom."]}, "run_times": {"this_calculation": ["PBE single point, 5 runs (6 atoms): from 3 s (5×5×5 k-mesh, spin-polarised) to 9 s (7×7×7 k-mesh, spin-polarised, light settings) on 4 vCPUs, summing to 24 s.", "PBE relaxation (6 atoms, 7×7×7 k-mesh, 5 steps): 6 s on 4 vCPUs (AMD EPYC).", "PBE single point with band energies (6 atoms, 432 k-points, bands at 83 k-points): 11 s on 4 vCPUs (Intel Xeon).", "Together these used 2.7 vCPU-minutes."]}}